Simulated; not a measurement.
{"material": "amorphous Zr₄₇La₂₈Y₂₅ oxide", "nominal_atomic_percent": {"La": 10.24, "O": 63.44, "Y": 9.14, "Zr": 17.18}, "how_its_cells_were_made": "The learned potential PET-MAD-S 1.6 cooled 6 melts of about 103 atoms (starting temperature 3800 to 4500 K) at 84 to 98 K/ps, with its pressure corrected to DFT's, to 45% of their starting temperature, and then to 300 K in a few ps. VASP, in r²SCAN+rVV10 without spin, then relaxed each glass's atoms and volume at 0 K. Springs kept the hot anions from pairing. So fast a quench leaves more disorder than a real glass has, and the composition may really crystallise or unmix.", "cell": "Number 6 of 6. One cell's values scatter about the glass's.", "atoms_in_the_cell": {"La": 10, "O": 66, "Y": 10, "Zr": 18}, "structure": {"method": "A learned potential's quench, last relaxed in r²SCAN+rVV10 by our DFT code.", "cubic_cell_side_angstrom": 11.28, "positions_angstrom": {"La": [[0.49, 4.78, 2.85], [8.47, 6.4, 3.19], [8.47, 9.96, 1.91], [6.41, 7.76, 11.09], [4.93, 3.29, 1.74], [2.45, 6.52, 11.02], [6.08, 4.46, 5.53], [0.54, 8.67, 3.19], [0.37, 7.65, 7.63], [2.25, 2.73, 10.58]], "O": [[0.44, 6.19, 0.86], [11.27, 10.41, 8.45], [7.25, 2.63, 1.2], [4.86, 11.15, 6.28], [8.24, 6.38, 0.79], [2.47, 6.34, 7.2], [10.45, 5.91, 4.35], [0.49, 2.74, 7.33], [7.95, 0.24, 8.49], [9.68, 5.29, 10.19], [3.91, 3.26, 6.17], [3.93, 1.36, 0.6], [2.13, 8.15, 9.3], [9.09, 2.78, 10.45], [9.3, 4.28, 1.87], [7.38, 10.54, 5.98], [8.15, 4.25, 4.39], [9.15, 3.29, 7.46], [3.76, 3.26, 8.71], [6.25, 2.03, 6.49], [6.3, 3.52, 10.37], [2.86, 10.17, 0.47], [10.78, 10.54, 0.13], [3.72, 4.54, 11.17], [10.34, 0.34, 6.14], [10.0, 8.01, 2.04], [2.74, 8.66, 6.14], [10.84, 8.14, 9.91], [2.42, 0.48, 9.32], [10.5, 3.02, 4.44], [9.75, 1.39, 2.22], [0.99, 1.37, 0.93], [8.28, 5.75, 6.38], [8.57, 8.71, 11.25], [6.51, 8.23, 2.27], [4.49, 6.76, 9.81], [7.02, 5.85, 9.76], [6.2, 2.65, 3.66], [8.5, 0.17, 11.26], [8.32, 8.54, 4.43], [6.38, 6.65, 4.43], [1.67, 4.59, 5.1], [6.17, 5.31, 1.58], [1.27, 0.79, 3.93], [10.99, 5.32, 7.42], [2.46, 0.98, 6.58], [4.57, 9.7, 8.94], [5.9, 8.42, 6.74], [9.25, 8.56, 7.42], [0.02, 1.82, 9.66], [4.41, 8.27, 3.93], [4.26, 5.1, 3.81], [5.46, 5.62, 7.53], [1.75, 6.79, 3.23], [1.14, 4.47, 9.54], [4.12, 7.64, 1.26], [8.23, 1.24, 4.42], [7.14, 8.92, 9.03], [11.26, 8.68, 5.48], [10.1, 10.35, 3.68], [2.74, 10.14, 2.97], [5.41, 0.84, 9.04], [4.04, 1.07, 3.86], [5.58, 10.21, 0.45], [2.5, 2.91, 2.48], [5.97, 10.43, 3.49]], "Y": [[8.43, 1.43, 6.72], [9.21, 9.82, 9.53], [7.2, 1.54, 10.31], [3.02, 10.53, 5.19], [1.17, 9.88, 10.24], [3.9, 7.85, 7.93], [2.85, 6.55, 5.0], [7.41, 6.96, 7.82], [2.01, 4.32, 7.38], [2.48, 2.63, 4.66]], "Zr": [[8.01, 4.49, 0.06], [4.49, 9.45, 2.07], [10.29, 1.21, 0.23], [6.03, 0.87, 4.64], [2.49, 0.8, 2.09], [4.2, 10.99, 10.43], [8.28, 2.82, 2.96], [9.51, 9.59, 5.71], [10.56, 1.01, 4.13], [4.32, 1.72, 7.39], [0.81, 0.87, 7.89], [10.48, 3.8, 8.99], [6.34, 8.74, 4.75], [9.84, 4.64, 5.83], [5.13, 4.87, 9.44], [5.15, 6.55, 2.75], [6.3, 10.31, 7.83], [10.03, 7.06, 0.12]]}}, "density": {"method": "The volume that VASP's r²SCAN+rVV10 gave after the learned potential's quench.", "known_error": "It was 4% from the measured density (root mean square) in 45 oxide glasses and dense films.", "g_per_cm3": 5.76}, "thermal_conductivity": {"method": "Calculated by the harmonic theory of Allen and Feldman, in r²SCAN+rVV10 without spin, by our plane-wave PAW DFT code. That relaxed the cell's atoms again at its volume, to 0.003 eV/Å, and found its force constants by perturbation theory, at 500 eV and Γ. They were interpolated to 4×4×4 wavevectors, with the long-ranged forces of the Born charges. A mode's diffusivity sums its couplings to the others by the heat flux, and we gave that sum's delta function a Gaussian's standard deviation of 0.98 meV, which is four spacings of the lower half of the modes. The modes have Bose–Einstein statistics, and the structure is frozen at every temperature. Anharmonicity, the long free paths of sound waves, any electrons' heat and a film's interfaces are left out.", "known_error": "It usually reads low, and it failed its check on films. For about 55 bulk oxide glasses at room temperature, it gave a median 0.8 of the measured value, and 0.65 to 1.1 for eight in ten. About a quarter of those were measured as diffusivities, which we multiplied by our own heat capacities. For 19 oxide and nitride films the median was 0.8 too, but that range was 0.5 to 1.6, and it predicted the changes between one laboratory's films no better than assuming none. In–Zn and In–Ga–Zn oxides read 0.45 to 0.75, and no oxide of Hf or Zr could be checked. Other temperatures are nearly unchecked, and the cold values can be much lower still, as Si₃N₄'s was at 100 K.", "at_300_k_w_per_m_k": 0.887, "along_x_y_and_z_at_300_k_w_per_m_k": [0.877, 0.882, 0.902], "by_temperature_w_per_m_k": {"100 K": 0.448, "150 K": 0.625, "200 K": 0.748, "250 K": 0.831, "300 K": 0.887, "400 K": 0.955, "500 K": 0.991, "600 K": 1.01}}, "dielectric_response": {"method": "Perturbation theory in r²SCAN+rVV10 by our DFT code, on a shifted 2×2×2 mesh, with the ions' part from the harmonic modes at Γ. One soft mode can dominate that part in a cell.", "known_error": "These weren't themselves checked against measurements. In 356 oxide cells both constants were a median 2% above those of a method in VASP, whose static constant erred by about 25% against measured oxides. That one was 1.6 to 1.8 times too high for five of nine films with much La or Zr, and only 0.4 to 0.6 of the four highest measured constants, those of Nb₂O₅, SrTa₂O₆, LaLuO₃ and a bismuth borate.", "electronic_dielectric_constant": 4.43, "static_dielectric_constant": 25.1, "mean_born_charges_e": {"La": 4.19, "O": -2.57, "Y": 3.86, "Zr": 4.94}}, "run_times": ["r²SCAN+rVV10 relaxation, perturbation theory with a field and Allen–Feldman sums in our DFT code (104 atoms): 705 s on 16 vCPUs (AMD EPYC)."]}